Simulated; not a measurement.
{"formula": "YZrAs", "space_group": "I4/mmm", "property": "optical response and colour of a metal", "method": {"name": "r²SCAN", "program": "dft", "known_error": "In our tests on 21 metals, its reflectance near 633 nm missed the measured one by 4 percentage points in the median, but by 19 to 28 in copper, TiN and AuAl₂, and in an earlier test by 38 in VN."}, "notes": ["The spectrum is that of independent particles, without local fields or spin–orbit coupling. The free electrons' damping isn't calculated, but taken as 0.1 eV. The transitions between bands are smeared by 0.1 eV, and their lifetimes, which would smooth peaks and dips, are left out.", "A reflectance is a flat surface's at normal incidence, and the colour is that of its mirror reflection in daylight. They and ε are means over polarisations. The film is free-standing and has that mean ε, and the sunlight is AM1.5G. The sphere is far smaller than the wavelength, and a value for a range is a mean over photon energy. The dip is the lowest clear local minimum from 390 to 750 nm, and its place is only rough.", "These are the figures of the magnetic order that is given, and can change much with that order. The plasma energy and colour can be far off if the moments are false.", "The lowest plasmon is taken as the first energy at which ε₁ rises through zero with an ε₂ under 2, or under 5 if that zero is sharp. The strongest peak of energy loss can lie far higher. Over 8 eV ε₁ often grazes zero, so the plasmon can be many eV wide, and another zero could have counted. Its energy hasn't been tested against measurement."], "caution": "The crystal's structure or ground state is in some doubt; see the notes after the results.", "values": {"unscreened_plasma_energy_of_free_electrons_eV": 3.59, "least_unscreened_plasma_energy_over_polarisations_eV": 2.33, "polarisation_of_plasmon_and_onset": "across c", "lowest_plasmon_eV": 16.76, "interband_onset_eV": null, "reflectance_percent": {"450 nm": 44, "550 nm": 46, "633 nm": 46, "650 nm": 47}, "permittivity_at_633_nm": {"ε1": 1.7, "ε2": 14}, "dip_in_reflectance": {"wavelength_nm": 490, "reflectance_percent": 40}, "interband_ε2": {"0.5 eV": 49, "0.75 eV": 38, "1 eV": 28, "1.25 eV": 22, "1.5 eV": 15, "2 eV": 14, "3 eV": 10, "5 eV": 10}, "colour_CIELAB": {"L*": 73, "a*": 2, "b*": 3, "C*": 3}, "sunlight_absorbed_by_an_opaque_piece_percent": 47, "daylight_through_a_10_nm_film_percent": 34, "width_of_hyperbolic_range_eV": 0.0, "absorption_of_a_small_sphere_in_water_um2_per_um3": {"400 to 700 nm": 18, "700 to 1350 nm": 7.1}, "mean_interband_ε2_from_800_to_2500_nm": 29}, "structure": {"cell": {"a": 4.081, "c": 15.982}, "sites": [["Y", "4e", 0, 0, 0.1782], ["Zr", "4c", 0, 0.5, 0], ["As", "4e", 0, 0, 0.3689]], "relaxed_in": "r²SCAN", "starting_structure": "a calculated one, made by putting other elements into a structure from the Materials Project or the Crystallography Open Database and relaxing it with the learned potential PET-OMat"}, "ground_state": {"method": "r²SCAN", "program": "dft", "energy_above_hull_meV_per_atom": 76, "magnetic_order": "ferromagnetic", "kind_of_order_is_decided_in_this_method": false}, "notes_on_the_results": {"notes": ["The free electrons' plasma energy is 3.59 eV (4.1 across c and 2.3 along c). The plasmon is given for light polarised across c, where the crystal conducts best. That polarisation's ε₁ first rises through zero at 2.07 eV, but with an ε₂ of 13 that is too damped to count as a plasmon. The lowest zero that is sharp, or has little loss, is the plasmon at 16.76 eV.", "For light polarised across c, the ε₂ of the transitions between bands is already over 1 at 0.3 eV, the lowest energy that is looked at, so no onset is given. A clear window, in which it stays under 1 just above the plasmon, is looked for only where the plasmon lies under 5 eV.", "At 633 nm, by axis, ε is −0.22 + 14i across c and 5.5 + 14i along c. Depending on the polarisation, it reflects 48% across c and 43% along c, a contrast of 4 points by the unrounded values.", "The absorption of a small sphere of it in water has no strong, clear peak between 0.5 and 5 eV, but rises to 43 μm² per μm³ by 5 eV. The sphere's plasmon needs ε₁ near −3.5 and a small ε₂.", "From 0.44 eV to 2.06 eV, ε₁ is negative for one polarisation and positive for another, and that is the widest of several such stretches. But to count as hyperbolic it has to be larger in size than ε₂ in both, and no such range is 0.05 eV wide. Within that stretch it comes nearest at 1.16 eV, where ε is −13 + 26i across c and 7.6 + 22i along c.", "The remaining notes are on the crystal's structure and ground state.", "The magnetic order is undecided, since the lowest states are too close to rank with confidence. DFT often gives a metal weak moments that the real one lacks, so this one's may not be real."]}, "run_times": {"this_property": ["r²SCAN single point with independent-particle optics (6 atoms, 800 k-points, 400-point k-mesh for the optics, 99 bands, k·p interpolation between the k-points, spin-polarised): 1.9 min on 4 vCPUs (AMD EPYC)."]}}